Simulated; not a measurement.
{"formula": "Ba2ZnMoO6", "space_group": "Fm-3m", "property": "band gap under pressure", "method": {"name": "r²SCAN, from cells of slightly less and more volume with the shape and atoms relaxed, at 0 K", "program": "dft", "known_error": "In our tests of r²SCAN on nine mostly stiff crystals without moments, the gap's dE/d ln V was on average 1.0 eV from the measured one and its dE/dP 7 meV per GPa, though a soft crystal's error per GPa can be many times that."}, "notes": ["The remaining notes are on the crystal's structure and ground state.", "The gap in r²SCAN is typically 20 to 30% too narrow, by our tests."], "values": {"gap_slope_with_pressure_meV_per_GPa": -10.6, "gap_slope_with_log_volume_eV": 1.49, "least_direct_gap_slope_with_log_volume_eV": -1.88, "hydrostatic_bulk_modulus_GPa": 141}, "structure": {"cell": {"a": 8.111}, "sites": [["Ba", "8c", 0.25, 0.25, 0.25], ["Zn", "4a", 0, 0, 0], ["Mo", "4b", 0.5, 0.5, 0.5], ["O", "24e", 0.2626, 0, 0]], "relaxed_in": "r²SCAN", "starting_structure": "a calculated one from the Materials Cloud three-dimensional crystals database, as copied in the data set Massive Atomic Diversity"}, "ground_state": {"method": "r²SCAN", "program": "dft", "energy_above_hull_meV_per_atom": 0, "band_gap_eV": 2.58, "magnetic_order": "none"}, "notes_on_the_results": {"notes": ["With 2% less and more volume (steps of 0.02 in ln V), and the shape and atoms relaxed, the pressure changes by +2.96 and −2.68 GPa, which is a bulk modulus of 141 GPa.", "The r²SCAN gap changes by −32 meV when squeezed and by +28 meV when stretched, so dE/d ln V is 1.49 eV and dE/dP is −10.6 meV per GPa.", "The least direct gap changes by +39 meV when squeezed and by −37 meV when stretched, so its dE/d ln V is −1.88 eV and its dE/dP is 13.4 meV per GPa."]}, "run_times": {"this_property": ["r²SCAN relaxation in a fixed cell, 3 runs (10 atoms, 7×7×7 k-mesh): from 11 s (1 step) to 23 s (3 steps) on 4 vCPUs (AMD EPYC), summing to 53 s.", "r²SCAN single point with band energies, 3 runs (10 atoms, 4×4×4 k-mesh, bands at 25 k-points): 3 s each on 4 vCPUs (AMD EPYC), summing to 9 s.", "Together these used 4.1 vCPU-minutes."]}}